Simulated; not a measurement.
{"film": "amorphous WO₃", "guest": "Os", "method": "Plane-wave PAW DFT in our DFT code, at Γ, in fixed periodic cells with one added atom of the guest. Many starts were proposed by a learned potential, and r²SCAN found every structure here, with a cutoff of 330 eV, coarse grids and a held total spin. Energies are single points at those structures, with a free spin and the program's search for lower electronic states, in r²SCAN, r²SCAN+rVV10 and PBEsol at 570 eV, and in HSE06 and DD-PBE0 at 510 eV. (The cutoffs are smooth, and the program's warnings quote their upper ends, 10% higher.) Another method may prefer another site, spin or path than r²SCAN's. DD-PBE0 is PBE0 with 1/ε∞ of exact exchange, here 0.29. A full shell with a wide gap was tested for a magnetic state only in r²SCAN. There is no spin–orbit coupling, and no thermal or zero-point term. A cell's highest filled and lowest empty Kohn–Sham levels are given where they lie at the guest, shifted for its images, which can put them outside the gap.", "cells": "The film is modelled by 6 periodic cells, with no surface, which were chosen from 7 for a low energy and a wide gap. First the learned potential PET-MAD-S 1.6 quenched them from the melt at a median rate of about 70 K/ps, with springs to keep hot anions from pairing. r²SCAN, in an earlier build of our DFT code, then aged each by keeping whichever of over 100 local disturbances lowered it, and r²SCAN+rVV10 relaxed it to zero stress. The cells that are wide enough to use are open ones, with large voids and many terminal O. This record uses 2 of them.", "check_against_measurements": "We found no measured energy of solution or charge level to check these against. Ten ions' bonds in silica, two silicate glasses and As₂Se₃ were a mean of 3.7% from those in X-ray absorption, and mostly too long, which missed our mark of 3%. The measured ions have compensating charges nearby, which these lack, and six are in a glass of another composition.", "known_errors": "Cells scatter by a median 0.14 eV, and in 10 trials another seed's first search moved the stablest energy by a mean of 0.15 eV (each about 6% of a typical one), and at worst by 0.65 eV. In cells four times as large, 9 energies at charge +1 moved by a mean of 0.02 eV (about 1%), 16 at +2 by 0.10 eV (2%), and 10 at higher charges by 0.25 eV (5%), and at worst by 0.53 eV. About a tenth of charged sites have a potential that is centred away from the guest, and can be further off. VASP's r²SCAN, at the same structures, differed from 21 energies of solution by a mean of 0.04 eV (1.5%). A search twice as hard found a site over 0.1 eV lower for 16 of 81 charges, and ended that much higher for 3. Real films have rarer and deeper sites, and other defects, than a few small cells do, and their density may differ.", "film_alone": {"atoms_in_a_cell": {"O": 81, "W": 27}, "density_g_per_cm3": 5.0, "gap_at_Γ_eV": {"r²SCAN": 2.71, "r²SCAN+rVV10": 2.71, "PBEsol": 2.35, "HSE06": 3.7, "DD-PBE0": 4.81}}, "definitions": "An energy of solution is that of moving one atom from its own crystal (hcp Os, relaxed in each semilocal method on a dense mesh), or from the vacuum, to the lowest site found in a cell. Any electrons go to or from the middle of that method's gap. A real contact sets another Fermi level, and each eV higher adds the charge × 1 eV, so a negative energy needn't mean that the metal dissolves. A charge is the whole cell's, and needn't be the guest's oxidation state. Its images are corrected by Kumagai and Oba's scheme. Charges from −1 to +4 were tried. A learned potential relaxed over 100 starts in a cell, in its voids and its bonds, and at each charge r²SCAN relaxed the lowest few and some others. In cell 1 r²SCAN also started from low sites found there for Fe, Sn and Sb. In cell 2 r²SCAN also started from low sites found there for Ir, Mn and Zr. The guest replaces no atom, so a slow reaction with the film could end lower. A charge has values only if r²SCAN leaves no loose electron, hole or spin in the film in at least half of the cells, though the film's own bonds may take up or give a pair of electrons. A level under 0 or over the gap lies in a band. Two of the film's atoms count as bonded up to 0.33 Å over their covalent radii's sum, unless both are Si, Ge, B or P and they share two or more N, O or C neighbours. A bond is listed as broken or made only if their distance also changes by over 0.5 Å, and a metal's contacts with metals, Si or Ge aren't listed.", "stablest_charge_at_mid-gap": {"r²SCAN": "+4", "r²SCAN+rVV10": "+4", "PBEsol": "+4", "HSE06": "+4", "DD-PBE0": "+4"}, "its_mean_energy_of_solution_eV": {"from_its_crystal": {"r²SCAN": -3.11, "r²SCAN+rVV10": -2.71, "PBEsol": -2.6}, "from_the_free_atom": {"r²SCAN": -11.2, "r²SCAN+rVV10": -11.27, "PBEsol": -12.06, "HSE06": -11.84, "DD-PBE0": -11.98}}, "references'_moments_μB": {"the_free_atom": 4.0}, "mean_charge_levels_over_the_valence_edge_eV": {"r²SCAN": {"+4/+3": 2.0}, "r²SCAN+rVV10": {"+4/+3": 1.99}, "PBEsol": {"+4/+3": 1.63}, "HSE06": {"+4/+3": 2.78}, "DD-PBE0": {"+4/+3": 3.45}}, "methods_agree_on": {"the_stablest_charge": true, "the_sign_from_its_crystal": true, "the_sign_from_the_free_atom": true}, "by_charge": {"+3": {"mean_from_its_crystal_eV": {"r²SCAN": -2.47, "r²SCAN+rVV10": -2.07, "PBEsol": -2.14}, "mean_from_the_free_atom_eV": {"r²SCAN": -10.56, "r²SCAN+rVV10": -10.63, "PBEsol": -11.61, "HSE06": -10.91, "DD-PBE0": -10.94}, "r²SCAN_lowest_sites": {"cell 1": {"from_its_crystal_eV": -2.14, "charge_correction_in_that_eV": 0.55, "film's_bonds_changed": {"broken": {"W–O": 13}, "made": {"W–O": 10}}, "neighbours_Å": "O 1.91, O 1.94, O 1.94, O 1.98, O 2.11, O 2.21", "guest's_Bader_charge_e": 2.11, "cell's_moment_μB": 1.0, "guest's_Hirshfeld_moment_μB": 0.76, "highest_filled_level": {"over_the_film's_valence_edge_eV": 1.58, "share_on_the_guest": 0.49}, "atoms_within_3.6_Å_of_the_guest_xyz": "O 1.47 0.53 1.10; O 1.05 -1.48 -0.68; O 0.59 1.33 -1.29; O -1.34 1.24 0.77; O -1.33 -0.37 -1.59; O -0.46 -0.99 1.92; W 1.88 1.93 2.22; W -0.30 -0.38 3.56; O 1.30 3.18 1.07"}, "cell 2": {"from_its_crystal_eV": -2.8, "charge_correction_in_that_eV": 0.19, "film's_bonds_changed": {"broken": {"W–O": 20}, "made": {"W–O": 16}}, "neighbours_Å": "O 1.93, O 1.95, O 1.95, O 1.97, O 1.98, O 1.98", "guest's_Bader_charge_e": 2.24, "cell's_moment_μB": 1.0, "guest's_Hirshfeld_moment_μB": 0.79, "highest_filled_level": {"over_the_film's_valence_edge_eV": 1.71, "share_on_the_guest": 0.39}, "atoms_within_3.6_Å_of_the_guest_xyz": "O 1.00 -1.61 0.35; O 0.81 0.68 1.63; O -0.85 -0.79 -1.57; O -1.51 -0.69 1.06; O 1.63 0.56 -0.97; O -0.88 1.70 -0.52; W -2.44 -2.19 1.46"}}}, "+4": {"mean_from_its_crystal_eV": {"r²SCAN": -3.11, "r²SCAN+rVV10": -2.71, "PBEsol": -2.6}, "mean_from_the_free_atom_eV": {"r²SCAN": -11.2, "r²SCAN+rVV10": -11.27, "PBEsol": -12.06, "HSE06": -11.84, "DD-PBE0": -11.98}, "r²SCAN_lowest_sites": {"cell 1": {"from_its_crystal_eV": -2.68, "charge_correction_in_that_eV": 0.85, "film's_bonds_changed": {"broken": {"W–O": 13}, "made": {"W–O": 10}}, "neighbours_Å": "O 1.85, O 1.95, O 1.96, O 1.98, O 2.08, O 2.16", "guest's_Bader_charge_e": 2.29, "cell's_moment_μB": 2.0, "guest's_Hirshfeld_moment_μB": 1.33, "highest_filled_level": {"over_the_film's_valence_edge_eV": 1.01, "share_on_the_guest": 0.45}, "lowest_empty_level": {"over_the_film's_valence_edge_eV": 1.8, "share_on_the_guest": 0.39}, "atoms_within_3.6_Å_of_the_guest_xyz": "O 1.43 0.53 1.04; O 0.61 1.35 -1.27; O 1.05 -1.50 -0.70; O -1.36 1.24 0.74; O -1.29 -0.39 -1.59; O -0.46 -1.01 1.85; W 1.89 1.96 2.24; W -0.30 -0.42 3.51; O 1.30 3.14 1.05"}, "cell 2": {"from_its_crystal_eV": -3.54, "charge_correction_in_that_eV": 0.3, "film's_bonds_changed": {"broken": {"W–O": 20}, "made": {"W–O": 16}}, "neighbours_Å": "O 1.92, O 1.93, O 1.94, O 1.95, O 1.96, O 1.98", "guest's_Bader_charge_e": 2.4, "cell's_moment_μB": 2.0, "guest's_Hirshfeld_moment_μB": 1.3, "highest_filled_level": {"over_the_film's_valence_edge_eV": 1.15, "share_on_the_guest": 0.43}, "atoms_within_3.6_Å_of_the_guest_xyz": "O -1.47 -0.67 1.03; O -0.81 1.68 -0.51; O 1.01 -1.63 0.32; O 0.84 0.65 1.64; O -0.87 -0.78 -1.57; O 1.62 0.56 -0.99; W -2.42 -2.20 1.44; W -0.67 -1.54 -3.18"}}}}, "charges_with_no_value": {"−1": "In r²SCAN an electron lies in the film, away from the guest, in most or all of the cells.", "0": "In r²SCAN an electron lies in the film, away from the guest, in most or all of the cells.", "+1": "In r²SCAN an electron lies in the film, away from the guest, in most or all of the cells.", "+2": "In r²SCAN an electron lies in the film, away from the guest, in most or all of the cells."}, "doubts": ["Some of these results are doubtful; see the notes after them."], "notes_on_the_results": {"doubts": ["At charge +3, the cells' sites rank quite differently in PBEsol than in r²SCAN, so the mean there is probably too high, and its levels unsure."]}, "run_times": ["the guest's starting places, by geometry alone, 2 runs: 8 s each on 4 vCPUs (AMD EPYC 9755).", "relaxations with a learned potential, and not DFT, 24 runs (109 atoms): 4 to 20 s each on one shared H100.", "relaxations at each charge, in r²SCAN at the searches' cutoff, in our DFT code, 2 runs (109 atoms): 568 to 592 s each on one H100.", "relaxations at each charge, in r²SCAN at the searches' cutoff, in our DFT code, 14 runs (109 atoms): 1,646 to 7,522 s each on 4 vCPUs (AMD EPYC 9755).", "relaxations of the film with the guest taken out, in r²SCAN at the searches' cutoff, in our DFT code, 12 runs (108 atoms): 392 to 2,755 s each on 4 vCPUs (AMD EPYC 9755).", "single points in r²SCAN, with the search for lower states, in our DFT code, 12 runs (108 atoms): 196 to 785 s each on 8 vCPUs (AMD EPYC 9755).", "single points in r²SCAN, then r²SCAN+rVV10, then PBEsol, with the search for lower states, in our DFT code, 12 runs (108 to 109 atoms): 149 to 1,139 s each on 8 vCPUs (AMD EPYC, AMD EPYC 9755).", "single points in HSE06, then DD-PBE0, with the search for lower states, in our DFT code, 2 runs (108 atoms): 16 to 29 s each on one H200.", "single points in HSE06, then DD-PBE0, with the search for lower states, in our DFT code, 10 runs (109 atoms): 55 to 110 s each on one H100.", "the free atom in r²SCAN, in our DFT code (1 atoms): 30 s on 8 vCPUs (AMD EPYC).", "the free atom in r²SCAN+rVV10, in our DFT code (1 atoms): 38 s on 8 vCPUs (AMD EPYC).", "the free atom in PBEsol, in our DFT code (1 atoms): 22 s on 8 vCPUs (AMD EPYC).", "the free atom in HSE06, in our DFT code (1 atoms): 49 s on 8 vCPUs (AMD EPYC).", "the free atom in DD-PBE0, in our DFT code (1 atoms): 102 s on 8 vCPUs (AMD EPYC 9755).", "the guest's own crystal, relaxed in r²SCAN, in our DFT code (2 atoms): 19 s on 8 vCPUs (AMD EPYC).", "the guest's own crystal, relaxed in r²SCAN+rVV10, in our DFT code (2 atoms): 22 s on 8 vCPUs (AMD EPYC).", "the guest's own crystal, relaxed in PBEsol, in our DFT code (2 atoms): 13 s on 8 vCPUs (AMD EPYC)."]}